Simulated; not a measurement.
{"material": "Mo(110) on Si-ended Mo₃Si(110) (A15 structure)", "family": "metal films on silicides and a germanide", "design": {"metal": "Mo(110)", "substrate": "Mo3Si(110):Si"}, "interface": "Mo(110) on Si-ended Mo₃Si(110) (A15 structure)", "metal_structure": "bcc", "model": "A clean film on a clean face, at 0 K. It is strained to a common cell with at least six of its atoms to a layer, and never to a smaller one or a multiple of that, even where the two lattices match, so it usually meets the face at many different sites. The work of adhesion is the work to part them, or twice the metal's surface energy if that is less. The contact angle follows from it by the Young–Dupré equation.", "method": "r²SCAN+rVV10 with PAW at 450 eV, in the DFT code. The learned potential PET-MAD searched for the face's reconstruction and the film's placing, and DFT relaxed the lowest that it found, with the ceramic's lower half held and the film's outer layers rigid. There is no dipole correction. Each material's crystal and surface energy, and an insulator's band edges, were calculated once beforehand, and aren't among this design's timed runs.", "check_against_measurements": {"summary": "No measurement of wetting was found for these crystals, so the values are unchecked. On insulating oxides and halides, the same method's changes were 0.73 J/m² off, against 0.84 for predicting none.", "properties": {}}, "known_limit": "The work to part is the strained film's, while the metal's surface energy is the unstrained one. The contact angle, the cap on the work of adhesion and any interface energy therefore mix the two, and may be biased where the strain changes the film's area by over 5%, as it does in this cell. The size of that bias wasn't calculated.", "warnings": ["This face's ending names its highest atoms, or an ionic crystal's highest cation, which needn't make up its whole outer plane."], "work_of_adhesion_J_per_m2": 4.37, "work_to_part_J_per_m2": 4.37, "work_to_part_before_sides_relax_J_per_m2": 4.92, "work_to_part_by_PET_MAD_J_per_m2": 3.73, "given_back_as_sides_relax_J_per_m2": {"film": 0.29, "ceramic": 0.26}, "contact_angle_degrees": 73, "metal_surface_energy_J_per_m2": 3.37, "ceramic_surface_energy_mean_of_both_faces_J_per_m2": 3.19, "first_layer_above_highest_ceramic_atom_angstrom": 1.84, "first_layer_to_nearest_ceramic_atom": {"Mo–Mo": {"least_angstrom": 2.59, "mean_angstrom": 2.96, "film_atoms": 9, "film_atoms_near_the_least": 4, "near_means_within_angstrom": 0.35}, "Mo–Si": {"least_angstrom": 2.34, "mean_angstrom": 2.57, "film_atoms": 9, "film_atoms_near_the_least": 7, "near_means_within_angstrom": 0.35}}, "in_the_top_angstrom_of_a_cell_of_the_bare_face": "2 Si and 2 Mo", "area_angstrom2": 67.2, "film_principal_strains": [0.0337, 0.0337], "angle_as_laid_between_film_shortest_in_plane_bond_and_face_shortest_repeat_degrees": 15.8, "k_mesh": [3, 3, 1], "crystals": ["Mo₃Si is indexed in Pm-3n, with a = 4.874 Å, as DFT relaxed it. It started from the Crystallography Open Database's entry 1539541, which PET-MAD relaxed first."], "structure_relaxed_by_PET_MAD": {"cell_angstrom": [[-6.893, 4.874, 0.0], [-6.893, -4.874, 0.0], [0.0, 0.0, 28.574]], "elements": ["Mo", "Mo", "Mo", "Mo", "Mo", "Mo", "Mo", "Mo", "Mo", "Mo", "Mo", "Mo", "Si", "Si", "Si", "Si", "Mo", "Mo", "Mo", "Mo", "Mo", "Mo", "Mo", "Mo", "Mo", "Mo", "Mo", "Mo", "Si", "Si", "Si", "Si", "Mo", "Mo", "Mo", "Mo", "Mo", "Mo", "Mo", "Mo", "Mo", "Mo", "Mo", "Mo", "Si", "Si", "Si", "Si", "Mo", "Mo", "Mo", "Mo", "Mo", "Mo", "Mo", "Mo", "Mo", "Mo", "Mo", "Mo", "Mo", "Mo", "Mo", "Mo", "Mo", "Mo", "Mo", "Mo", "Mo", "Mo", "Mo", "Mo", "Mo", "Mo", "Mo", "Mo", "Mo", "Mo", "Mo", "Mo", "Mo", "Mo", "Mo", "Mo"], "positions_angstrom": [[-9.692, -2.466, 5.5], [-9.692, 2.409, 5.5], [-0.647, 0.02, 5.501], [-7.54, 0.02, 5.501], [-5.171, 1.219, 6.388], [-5.171, -3.655, 6.388], [-12.062, -1.218, 6.397], [-5.169, -1.218, 6.397], [-7.81, -2.436, 6.957], [-7.81, 2.439, 6.957], [-2.529, -0.001, 6.958], [-9.422, -0.001, 6.958], [-0.007, 0.001, 8.002], [-6.9, 0.001, 8.002], [-10.332, -2.438, 8.001], [-10.332, 2.436, 8.001], [-6.081, 2.437, 8.815], [-6.081, -2.437, 8.815], [-4.259, -0.0, 8.815], [-11.152, -0.0, 8.815], [-1.723, 1.218, 9.665], [-8.616, 1.218, 9.665], [-8.616, -1.218, 9.665], [-1.723, -1.218, 9.665], [-4.344, 2.445, 10.576], [-4.32, -2.442, 10.555], [-6.001, 0.012, 10.561], [-12.904, -0.014, 10.568], [-3.441, 0.006, 11.432], [-10.329, -0.003, 11.436], [-6.881, 2.448, 11.456], [-6.906, -2.446, 11.38], [-9.416, -2.427, 12.247], [-9.416, 2.441, 12.286], [-0.949, -0.016, 12.255], [-7.793, 0.027, 12.235], [-5.128, 1.223, 13.148], [-5.191, -3.695, 13.037], [-12.031, -1.235, 13.185], [-5.217, -1.221, 13.034], [-7.592, -2.445, 14.005], [-7.627, 2.461, 14.115], [-2.804, -0.045, 14.133], [-9.462, 0.091, 14.116], [-0.116, 0.084, 14.606], [-6.884, -0.049, 14.604], [-10.04, -2.32, 14.656], [-10.582, 2.397, 14.602], [-18.294, 2.154, 16.568], [-15.706, 0.737, 16.467], [-15.11, 3.416, 16.49], [-13.484, -1.105, 16.674], [-12.701, 1.753, 16.328], [-18.802, -0.483, 16.309], [-10.588, 0.035, 16.427], [-16.423, -2.001, 16.64], [-21.303, 1.193, 16.624], [-19.646, 1.646, 18.71], [-17.348, 0.096, 18.653], [-16.614, 2.793, 18.654], [-15.041, -1.492, 18.726], [-14.25, 1.217, 18.628], [-13.498, 3.864, 18.623], [-11.983, -0.434, 18.664], [-11.221, 2.263, 18.638], [-8.982, 0.614, 18.681], [-18.12, 2.257, 20.851], [-15.822, 0.632, 20.851], [-15.057, 3.34, 20.851], [-13.525, -0.993, 20.851], [-12.759, 1.715, 20.851], [-18.886, -0.451, 20.851], [-10.461, 0.09, 20.851], [-16.588, -2.076, 20.851], [-21.184, 1.174, 20.851], [-19.652, 1.715, 23.074], [-17.354, 0.09, 23.074], [-16.588, 2.798, 23.074], [-15.057, -1.534, 23.074], [-14.291, 1.174, 23.074], [-13.525, 3.881, 23.074], [-11.993, -0.451, 23.074], [-11.227, 2.257, 23.074], [-8.93, 0.632, 23.074]]}, "structure_relaxed_by_DFT": {"cell_angstrom": [[-6.893, 4.874, 0.0], [-6.893, -4.874, 0.0], [0.0, 0.0, 28.574]], "elements": ["Mo", "Mo", "Mo", "Mo", "Mo", "Mo", "Mo", "Mo", "Mo", "Mo", "Mo", "Mo", "Si", "Si", "Si", "Si", "Mo", "Mo", "Mo", "Mo", "Mo", "Mo", "Mo", "Mo", "Mo", "Mo", "Mo", "Mo", "Si", "Si", "Si", "Si", "Mo", "Mo", "Mo", "Mo", "Mo", "Mo", "Mo", "Mo", "Mo", "Mo", "Mo", "Mo", "Si", "Si", "Si", "Si", "Mo", "Mo", "Mo", "Mo", "Mo", "Mo", "Mo", "Mo", "Mo", "Mo", "Mo", "Mo", "Mo", "Mo", "Mo", "Mo", "Mo", "Mo", "Mo", "Mo", "Mo", "Mo", "Mo", "Mo", "Mo", "Mo", "Mo", "Mo", "Mo", "Mo", "Mo", "Mo", "Mo", "Mo", "Mo", "Mo"], "positions_angstrom": [[-9.692, -2.466, 5.5], [-9.692, 2.409, 5.5], [-0.647, 0.02, 5.501], [-7.54, 0.02, 5.501], [-5.171, 1.219, 6.388], [-5.171, -3.655, 6.388], [-12.062, -1.218, 6.397], [-5.169, -1.218, 6.397], [-7.81, -2.436, 6.957], [-7.81, 2.439, 6.957], [-2.529, -0.001, 6.958], [-9.422, -0.001, 6.958], [-0.007, 0.001, 8.002], [-6.9, 0.001, 8.002], [-10.332, -2.438, 8.001], [-10.332, 2.436, 8.001], [-6.081, 2.437, 8.815], [-6.081, -2.437, 8.815], [-4.259, -0.0, 8.815], [-11.152, -0.0, 8.815], [-1.723, 1.218, 9.665], [-8.616, 1.218, 9.665], [-8.616, -1.218, 9.665], [-1.723, -1.218, 9.665], [-4.331, 2.444, 10.557], [-4.307, -2.437, 10.536], [-6.01, 0.014, 10.536], [-12.913, -0.009, 10.548], [-3.436, 0.014, 11.416], [-10.341, 0.001, 11.431], [-6.88, 2.458, 11.446], [-6.908, -2.449, 11.365], [-9.412, -2.405, 12.249], [-9.416, 2.451, 12.287], [-0.952, -0.007, 12.255], [-7.801, 0.038, 12.221], [-5.124, 1.238, 13.157], [-5.195, -3.699, 13.033], [-12.034, -1.236, 13.248], [-5.221, -1.2, 13.004], [-7.562, -2.433, 14.012], [-7.631, 2.462, 14.116], [-2.82, -0.044, 14.116], [-9.446, 0.136, 14.137], [-0.134, 0.089, 14.6], [-6.874, -0.049, 14.576], [-10.027, -2.306, 14.653], [-10.643, 2.419, 14.596], [-18.297, 2.097, 16.532], [-15.715, 0.68, 16.455], [-15.105, 3.362, 16.475], [-13.484, -1.148, 16.633], [-12.7, 1.686, 16.379], [-18.827, -0.536, 16.311], [-10.604, -0.045, 16.441], [-16.407, -2.061, 16.603], [-21.271, 1.148, 16.608], [-19.654, 1.611, 18.695], [-17.348, 0.034, 18.621], [-16.611, 2.739, 18.633], [-15.032, -1.54, 18.702], [-14.259, 1.171, 18.623], [-13.498, 3.816, 18.606], [-11.983, -0.486, 18.662], [-11.222, 2.212, 18.615], [-8.978, 0.572, 18.656], [-18.117, 2.21, 20.803], [-15.819, 0.585, 20.803], [-15.053, 3.293, 20.803], [-13.521, -1.04, 20.803], [-12.755, 1.668, 20.803], [-18.882, -0.498, 20.803], [-10.458, 0.044, 20.803], [-16.585, -2.123, 20.803], [-21.18, 1.127, 20.803], [-19.648, 1.668, 23.026], [-17.351, 0.044, 23.026], [-16.585, 2.751, 23.026], [-15.053, -1.581, 23.026], [-14.287, 1.127, 23.026], [-13.521, 3.834, 23.026], [-11.99, -0.498, 23.026], [-11.224, 2.21, 23.026], [-8.926, 0.585, 23.026]]}, "run_times": ["search of a film's placings with PET-MAD (84 atoms): 97 s on 16 vCPUs (Intel Xeon).", "r²SCAN+rVV10 relaxation of a slab, 5 runs (36 to 84 atoms): 38 to 332 s each on 16 vCPUs (AMD EPYC, Intel Xeon)."]}